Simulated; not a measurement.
{"formula": "C10H8N4O3S", "space_group": "P2_1", "property": "effective masses", "method": {"name": "r²SCAN+rVV10 without spin–orbit coupling or phonons, as the bare bands' conductivity masses, averaged over each edge's carriers at 300 K", "program": "The DFT code and BoltzTraP2 26.3.1"}, "notes": ["A carrier's mass is the harmonic mean over directions.", "The distance to the next band is the least at one k-point, among the states within 0.1 eV of the edge.", "Values are capped at 50 mₑ. A heavier mass is only rough, and the interpolation's noise can make it far too light.", "Coordinates of k are in the reciprocal axes of the conventional cell.", "The remaining notes are on the crystal's structure and ground state.", "In a crystal of molecules, the gap in r²SCAN+rVV10 was typically 35 to 45% narrower than by G₀W₀ in our tests."], "structure": {"cell": {"a": 9.493, "b": 4.816, "c": 11.905, "beta": 105.6}, "sites": [["C", "2a", 0.0785, 0, 0.1655], ["C", "2a", 0.1024, 0.3168, 0.7998], ["C", "2a", 0.1376, 0.3829, 0.443], ["C", "2a", 0.1549, 0.2932, 0.3366], ["C", "2a", 0.2311, 0.586, 0.5032], ["C", "2a", 0.2659, 0.3981, 0.2907], ["C", "2a", 0.2855, 0.2969, 0.1793], ["C", "2a", 0.3403, 0.6982, 0.4581], ["C", "2a", 0.3586, 0.6037, 0.3531], ["C", "2a", 0.404, 0.3718, 0.8686], ["H", "2a", 0.0528, 0.2955, 0.4775], ["H", "2a", 0.1977, 0.0254, 0.0447], ["H", "2a", 0.2182, 0.6595, 0.5857], ["H", "2a", 0.3949, 0.4562, 0.9511], ["H", "2a", 0.3899, 0.5328, 0.8023], ["H", "2a", 0.4113, 0.8585, 0.5064], ["H", "2a", 0.445, 0.6821, 0.318], ["H", "2a", 0.5065, 0.2593, 0.8792], ["O", "2a", 0.2649, 0.9287, 0.9129], ["O", "2a", 0.2727, 0.0188, 0.7083], ["O", "2a", 0.3791, 0.3839, 0.135], ["N", "2a", 0.0259, 0.3199, 0.881], ["N", "2a", 0.0548, 0.4763, 0.7074], ["N", "2a", 0.0634, 0.0963, 0.2691], ["N", "2a", 0.1908, 0.0892, 0.1251], ["S", "2a", 0.2661, 0.1235, 0.8202]], "relaxed_in": "r²SCAN+rVV10", "starting_structure": "a measured one from the Crystallography Open Database"}, "values": {"electron_mass_mₑ": 5.9, "electron_masses_by_direction_mₑ": {"along b": 2.4, "along a": 12, "normal to the ab plane": "over 50"}, "electron_density_of_states_mass_mₑ": 5.5, "effective_density_of_conduction_states_at_300_K_per_cm3": 3.2e+20, "conduction_bottom_at": "zone-boundary point k = (0.5, 0, 0)", "distance_to_the_next_conduction_band_eV": 0.04, "hole_mass_mₑ": 10, "hole_masses_by_direction_mₑ": {"along a": 6.8, "along b": 7.3, "normal to the ab plane": "over 50"}, "hole_density_of_states_mass_mₑ": 14, "effective_density_of_valence_states_at_300_K_per_cm3": 1.3e+21, "valence_top_at": "zone-boundary point k = (0.5, 0.5, −0.5)", "distance_to_the_next_valence_band_eV": 0.0}, "ground_state": {"method": "r²SCAN+rVV10", "program": "dft", "energy_above_hull_meV_per_atom": 245, "magnetic_order": "none"}, "notes_on_the_results": {"notes": ["Electrons, whose edge lies at the zone-boundary point k = (0.5, 0, 0): 2.37 mₑ along b, 11.8 along a and 280 normal to the ab plane, with a harmonic mean of 5.89. Their density-of-states mass, with all bands and valleys, is 5.51 mₑ. At the edge's own wavevector, the next band lies 0.10 eV higher. Among the states within 0.1 eV of the edge, that vertical distance falls to about 0.04 eV.", "Holes, whose edge lies at the zone-boundary point k = (0.5, 0.5, −0.5): 6.78 mₑ along a, 7.26 along b and over 2100 normal to the ab plane, with a harmonic mean of 10.5. Their density-of-states mass, with all bands and valleys, is 14.1 mₑ. Two bands meet at the edge, to within 5 meV."], "on_the_method": {"known_error": "We have no test on crystals of molecules or on bands as narrow as its electrons' and holes', whose masses depend strongly on the functional, and whose real carriers often hop as small polarons."}}, "run_times": {"this_property": ["r²SCAN+rVV10 single point with band energies, 6 runs (52 atoms, 18 k-points): from 11 s (bands at 1 k-point) to 2.8 min (bands at 320 k-points) on 16 vCPUs (AMD EPYC), summing to 8.0 min.", "BoltzTraP2, band interpolation and Boltzmann transport (52 atoms, 6 bands, 360 irreducible k-points): 3 s on 4 vCPUs (AMD EPYC).", "Together these used 2.1 vCPU-hours."]}}